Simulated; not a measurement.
{"formula": "Y2Rh2Cu", "space_group": "Immm", "property": "orbital make-up of the electronic states", "method": {"name": "r²SCAN, with Löwdin's projections of the states", "program": "our DFT code", "known_error": "In our tests on 61 crystals, our DFT code and VASP agreed within 0.05 eV on a centre and 1 point on a share nine times in ten, but another choice of orbitals often changes a share by 10 to 60% of itself, and typically moves a centre by 0.1 eV, or by 0.3 for an early metal's d and 0.7 for a metal's p."}, "notes": ["Our DFT code projects the states on free atoms' orbitals, made orthogonal by Löwdin's method, and our own script averages over energy, so counts and shares are approximate.", "A shell's centre is the mean energy of the middle 80% of its filled states, over all its element's atoms, and its marks are the means around their 10% and 90% points. Its count includes its share of the bonds, so a formally empty shell has one too.", "Energies are from the Fermi level, and states are counted down to −12 eV, or −17 for Y 4d. A shell may have gaps between its marks, so its centre is a mean and needn't be a level. Weight in a distant band can pull a mark far out, and the centre too.", "Densities of states are of both spins, and are converged to about 5%, except beside narrow peaks and in dips. Those at the Fermi level are averaged over about 0.1 eV, so beside a steep edge they take in its tail.", "The rest of the states lies in shells that aren't named, such as most elements' outer s, or in no orbital, as between the atoms. Most metals' empty p shells aren't projected on, so their neighbours' counts and shares take in part of that weight.", "The d shell of Y is wide enough to take in part of the neighbours' states, so its weight in the filled states and at the Fermi level can be too high."], "values": {"filled_shells": {"Y 4d": {"electrons_per_atom": 1.9, "centre_eV": -2.5, "lower_mark_eV": -4.1, "upper_mark_eV": -0.6}, "Rh 4d": {"electrons_per_atom": 8.5, "centre_eV": -2.4, "lower_mark_eV": -3.8, "upper_mark_eV": -1.0}, "Cu 3d": {"electrons_per_atom": 9.7, "centre_eV": -2.8, "lower_mark_eV": -3.7, "upper_mark_eV": -1.5}}, "states_at_the_fermi_level_per_eV_per_atom": 0.52, "mean_states_per_eV_per_atom_in_ranges_from_the_fermi_level": {"−1.5 to 0 eV": 0.83, "−0.3 to 0 eV": 0.45, "0 to 0.3 eV": 0.55, "0 to 1.5 eV": 0.66}, "shares_at_the_fermi_level_percent": {"Y 4d": 39, "Rh 4d": 27, "Cu 3d": 7, "the rest": 27}, "states_at_the_fermi_level_per_eV_per_atom_of_its_element": {"Y 4d": 0.52, "Rh 4d": 0.35, "Cu 3d": 0.17}}, "structure": {"cell": {"a": 4.126, "b": 5.787, "c": 8.065}, "sites": [["Y", "4i", 0, 0, 0.2954], ["Rh", "4g", 0, 0.2632, 0], ["Cu", "2b", 0, 0.5, 0.5]], "relaxed_in": "r²SCAN", "starting_structure": "a calculated one from the Alexandria database"}, "ground_state": {"method": "r²SCAN", "program": "our DFT code", "energy_above_hull_meV_per_atom": 27, "magnetic_order": "none"}, "notes_on_the_results": {"notes": ["Within 1.5 eV of the Fermi level the density of states, per eV and atom and averaged over about 0.1 eV, is highest (1.57) at the lower end of that range. Within 1.5 eV of the Fermi level it is lowest (0.41) at −0.25 eV."]}, "run_times": {"this_property": ["Our DFT code, r²SCAN single point with density of states (5 atoms, 11×11×11 k-mesh, 20×20×20 k-mesh for the density of states): 28 s on 16 vCPUs (AMD EPYC)."]}}